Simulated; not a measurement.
{"formula": "Tl2CdSiTe4", "space_group": "I-42m", "property": "Bader charges", "method": {"name": "r²SCAN+rVV10, with Bader's analysis of the density", "program": "our DFT code", "known_error": "In our tests on over 100 crystals, our DFT code's and VASP's mean charges of an element differed by 0.01 e in the median, and by about 0.3 e at most, in perchlorates, where our DFT code's match a calculation with all the electrons."}, "notes": ["A Bader charge is not an oxidation state: in a salt it's usually smaller, and in an alloy it also counts how the atoms share the space.", "Our own script averages the atoms' charges, and gives any maximum of the density on a bond between two like atoms of a non-metal or metalloid to those atoms.", "The values leave out spin–orbit coupling.", "The remaining notes are on the crystal's structure and ground state.", "Without spin–orbit coupling, a narrow gap in r²SCAN+rVV10 of a compound of Sb, Te, Hg or Tl can be too wide as well as too narrow.", "With spin–orbit coupling a gap in r²SCAN+rVV10 is usually too narrow, so it needn't be nearer the real one than the gap without."], "values": {"mean_charges_e": {"Tl": 0.49, "Cd": 0.6, "Si": 0.83, "Te": -0.6}, "mean_basin_volumes_Å3": {"Tl": 29.3, "Cd": 22.1, "Si": 16.0, "Te": 38.8}}, "structure": {"cell": {"a": 8.445, "c": 7.063}, "sites": [["Tl", "4c", 0, 0.5, 0], ["Cd", "2a", 0, 0, 0], ["Si", "2b", 0, 0, 0.5], ["Te", "8i", 0.1701, 0.1701, 0.2828]], "relaxed_in": "r²SCAN+rVV10", "starting_structure": "a calculated one, made by putting other elements into a structure from the Materials Project or the Crystallography Open Database and relaxing it with the learned potential PET-OMat"}, "ground_state": {"method": "r²SCAN+rVV10", "program": "our DFT code", "energy_above_hull_meV_per_atom": 0, "magnetic_order": "none"}, "run_times": {"this_property": ["Our DFT code, r²SCAN+rVV10 single point with Bader charges (8 atoms, 192 k-points): 58 s on 4 vCPUs (Intel Xeon)."]}}